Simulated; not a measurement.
{"formula": "Y3SeS2", "space_group": "Immm", "property": "orbital make-up of the electronic states", "method": {"name": "r²SCAN, with Löwdin's projections of the states", "program": "our DFT code", "known_error": "In our tests on 61 crystals, our DFT code and VASP agreed within 0.05 eV on a centre and 1 point on a share nine times in ten, but another choice of orbitals often changes a share by 10 to 60% of itself, and typically moves a centre by 0.1 eV, or by 0.3 for an early metal's d and 0.7 for a metal's p."}, "notes": ["Our DFT code projects the states on free atoms' orbitals, made orthogonal by Löwdin's method, and our own script averages over energy, so counts and shares are approximate.", "A shell's centre is the mean energy of the middle 80% of its filled states, over all its element's atoms, and its marks are the means around their 10% and 90% points. Its count includes its share of the bonds, so a formally empty shell has one too.", "Energies are from the Fermi level, and states are counted down to −17 eV. A shell may have gaps between its marks, so its centre is a mean and needn't be a level. Weight in a distant band can pull a mark far out, and the centre too.", "Densities of states are of both spins, and are converged to about 5%, except beside narrow peaks and in dips. Those at the Fermi level are averaged over about 0.1 eV, so beside a steep edge they take in its tail.", "The rest of the states lies in shells that aren't named, such as most elements' outer s, or in no orbital, as between the atoms. Most metals' empty p shells aren't projected on, so their neighbours' counts and shares take in part of that weight.", "The d shell of Y is wide enough to take in part of the neighbours' states, so its weight in the filled states and at the Fermi level can be too high.", "These states are calculated without spin–orbit coupling, which would split Se 4p."], "caution": "The crystal's structure or ground state is in some doubt; see the notes after the results.", "values": {"filled_shells": {"Y 4d": {"electrons_per_atom": 2.2, "centre_eV": null, "lower_mark_eV": null, "upper_mark_eV": -0.3}, "Se 4p": {"electrons_per_atom": 4.6, "centre_eV": -5.23, "lower_mark_eV": -6.5, "upper_mark_eV": -4.3}, "S 3p": {"electrons_per_atom": 4.6, "centre_eV": -5.62, "lower_mark_eV": -6.7, "upper_mark_eV": -4.7}}, "states_at_the_fermi_level_per_eV_per_atom": 0.46, "mean_states_per_eV_per_atom_in_ranges_from_the_fermi_level": {"−1.5 to 0 eV": 0.29, "−0.3 to 0 eV": 0.42, "0 to 0.3 eV": 0.49, "0 to 1.5 eV": 0.61}, "shares_at_the_fermi_level_percent": {"Y 4d": 83, "S 3p": 5, "Se 4p": 3, "the rest": 9}, "states_at_the_fermi_level_per_eV_per_atom_of_its_element": {"Y 4d": 0.75, "Se 4p": 0.078, "S 3p": 0.074}}, "structure": {"cell": {"a": 3.963, "b": 5.605, "c": 11.898}, "sites": [["Y", "2a", 0, 0, 0], ["Y", "4i", 0, 0, 0.3224], ["Se", "2d", 0.5, 0, 0.5], ["S", "4j", 0.5, 0, 0.1634]], "relaxed_in": "r²SCAN", "starting_structure": "a calculated one from the Alexandria database"}, "ground_state": {"method": "r²SCAN", "program": "our DFT code", "energy_above_hull_meV_per_atom": 19, "magnetic_order": "none"}, "notes_on_the_results": {"notes": ["Part of Y 4d lies far down, among the s bands, which pull its lower mark down to −11.4 eV, and can pull its centre too, which comes out at −4.03 eV, so neither is given as a value.", "Within 1.5 eV of the Fermi level the density of states, per eV and atom and averaged over about 0.1 eV, is highest (0.81) at +1.35 eV. Within 1.5 eV of the Fermi level it is lowest (0.15) at the lower end of that range.", "The remaining notes are on the crystal's structure and ground state.", "Another structure of this formula, one from OQMD in space group P-3m1, lies 6 meV per atom below the crystal."]}, "run_times": {"this_property": ["Our DFT code, r²SCAN single point with density of states (6 atoms, 10×10×10 k-mesh, 18×18×18 k-mesh for the density of states): 24 s on 16 vCPUs (AMD EPYC)."]}}